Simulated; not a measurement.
{"formula": "AgSnVO5", "space_group": "C2/c", "property": "Seebeck coefficient against doping and temperature", "of": {"carriers": "holes"}, "method": {"name": "Boltzmann equation at a constant relaxation time, on r²SCAN's bands with spin–orbit coupling", "program": "The DFT code and BoltzTraP2 26.3.1", "known_error": "In our only tests with gaps over 1 eV in r²SCAN, on three oxides and TiCoSb, whose gaps reach 2.2 eV, it fell short of all 14 measured coefficients, typically by a third."}, "notes": ["BoltzTraP2 interpolated the bands from 122 k-points that symmetry leaves distinct, and misses further points near the edges by about 1 meV.", "Each mass is that of one parabolic band with as many holes and the same conductivity or Seebeck coefficient.", "The values without an axis are for grains of all orientations side by side. In so low a symmetry the axes are the conductivity's principal ones, which are found anew at each doping and temperature.", "While one sign of carrier conducts, the coefficient depends on how the relaxation time changes with energy, and not on its length. The second set of values has scattering in proportion to the density of states, which in doped crystals missed measurements by more, nearly always falling short, and sometimes had the wrong sign.", "Doping only moves the Fermi level in the static crystal's bands, which is crude at 10²¹ per cm³. Phonon drag and polarons are left out, and whether the crystal can be so doped or so heated isn't calculated.", "The remaining notes are on the crystal's structure and ground state.", "r²SCAN puts Cu's and Ag's filled d levels too high, so such a compound's gap is typically 0.8 to 1.5 eV too narrow, and can close."], "caution": "Some of these results are doubtful; see the notes after them.", "structure": {"cell": {"a": 7.106, "b": 9.016, "c": 7.356, "beta": 113.69}, "sites": [["Ag", "4e", 0, 0.3307, 0.25], ["Sn", "4a", 0, 0, 0], ["V", "4e", 0, 0.6734, 0.25], ["O", "4e", 0, 0.0801, 0.25], ["O", "8f", 0.0937, 0.2123, 0.6206], ["O", "8f", 0.1925, 0.4366, 0.9112]], "relaxed_in": "r²SCAN", "starting_structure": "a calculated one from the Alexandria database"}, "values": {"net_doping_per_cm3": [1e+18, 1e+19, 1e+20, 1e+21], "seebeck_coefficient_microvolt_per_K": {"300 K": [774, 576, 377, 176], "600 K": [806, 607, 408, 206], "900 K": [797, 626, 427, 226]}, "seebeck_coefficient_with_scattering_by_density_of_states_microvolt_per_K": {"300 K": [761, 562, 364, 169], "600 K": [811, 613, 414, 215], "900 K": [512, 632, 437, 237]}, "seebeck_coefficient_by_axis_microvolt_per_K": {"best conducting": {"300 K": [772, 573, 375, 174], "600 K": [802, 604, 405, 202], "900 K": [799, 620, 421, 219]}, "second": {"300 K": [764, 565, 366, 165], "600 K": [801, 603, 404, 203], "900 K": [808, 628, 430, 230]}, "third": {"300 K": [825, 627, 428, 222], "600 K": [831, 632, 433, 228], "900 K": [766, 640, 442, 239]}}, "conductivity_over_relaxation_time_1e18_per_ohm_m_s": {"300 K": [0.0037, 0.037, 0.37, 3.4], "600 K": [0.0025, 0.025, 0.25, 2.3], "900 K": [0.0019, 0.019, 0.18, 1.7]}, "conductivity_over_relaxation_time_by_axis_1e18_per_ohm_m_s": {"best conducting": {"300 K": [0.0061, 0.061, 0.61, 5.6], "600 K": [0.0041, 0.041, 0.4, 3.8], "900 K": [0.003, 0.03, 0.29, 2.7]}, "second": {"300 K": [0.0038, 0.038, 0.38, 3.4], "600 K": [0.0024, 0.024, 0.24, 2.2], "900 K": [0.0018, 0.018, 0.18, 1.7]}, "third": {"300 K": [0.0011, 0.011, 0.11, 1.2], "600 K": [0.001, 0.01, 0.1, 0.99], "900 K": [0.00086, 0.0083, 0.083, 0.79]}}, "undoped_seebeck_coefficient_microvolt_per_K": {"900 K": -772}, "undoped_seebeck_coefficient_with_scattering_by_density_of_states_microvolt_per_K": {"900 K": -889}, "undoped_seebeck_coefficient_by_axis_microvolt_per_K": {"best conducting": {"900 K": -704}, "second": {"900 K": -882}, "third": {"900 K": -700}}, "undoped_conductivity_over_relaxation_time_1e18_per_ohm_m_s": {"900 K": 0.00076}, "undoped_conductivity_over_relaxation_time_by_axis_1e18_per_ohm_m_s": {"best conducting": {"900 K": 0.00088}, "second": {"900 K": 0.00087}, "third": {"900 K": 0.00052}}, "undoped_carriers_of_each_sign_per_cm3": {"900 K": 3.6e+16}, "fermi_level_below_the_valence_band_top_eV": {"300 K": [-0.19, -0.13, -0.07, 0.0], "600 K": [-0.41, -0.29, -0.17, -0.05], "900 K": [-0.65, -0.47, -0.29, -0.1]}, "conductivity_mass_in_electron_masses": {"300 K": [7.7, 7.7, 7.7, 8.3], "600 K": [11, 11, 11, 12], "900 K": [15, 15, 15, 16]}, "seebeck_mass_in_electron_masses": {"300 K": [8.8, 8.8, 8.7, 7.8], "600 K": [5.6, 5.6, 5.6, 5.1], "900 K": [4.3, 4.3, 4.3, 4.0]}, "highest_power_factor_over_relaxation_time_1e10_W_per_m_K2_s": {"300 K": 11, "600 K": 9.9, "900 K": 8.8}, "doping_at_that_power_factor_per_cm3": {"300 K": 9e+20, "600 K": 1e+21, "900 K": 1e+21}, "seebeck_coefficient_at_that_power_factor_microvolt_per_K": {"300 K": 190, "600 K": 206, "900 K": 226}, "gap_of_these_bands_eV": 1.58}, "ground_state": {"method": "r²SCAN", "program": "dft", "energy_above_hull_meV_per_atom": 33, "magnetic_order": "none"}, "notes_on_the_results": {"notes": ["The undoped crystal's own electrons and holes change the coefficient by 10 μV/K or more up to 10¹⁸ per cm³ at 900 K, and the second set's often at heavier doping and lower temperature too. Those values hang on the gap, and on giving electrons and holes the same relaxation time. r²SCAN usually makes a gap too narrow. HSE06 gives these bands a gap of 2.76 eV.", "The holes are so heavy that they may hop rather than move in bands, which the calculation assumes.", "The bands have a gap of 1.58 eV, against a gap of 1.62 eV without spin–orbit coupling.", "Within 0.3 eV of their top, the valence bands have maxima at the zone-boundary point k = (0.5, 0.5, −0.5) (2 valleys) and at the zone-boundary point k = (0, 0, 0.5) (one valley, 0.14 eV lower). Here k is in the reciprocal axes of the conventional cell. Valleys with a barrier of under 15 meV between them count as one.", "The undoped values hang on the gap, and the coefficient above all on the assumption that electrons and holes have the same relaxation time. At 900 K they hold only for a perfect crystal, since a real one's defects can outnumber so few carriers. At 900 K the coefficient can be tens of μV/K off, since the sums count no state over 18 kT from the Fermi level. At 300 and 600 K the gap is too wide for the sums to give them.", "The highest power factor is sought among the dopings of 10¹⁷ to 10²¹ per cm³ that give the coefficient the carriers' own sign, and leave the Fermi level within 0.5 eV of the gap. At 600 and 900 K it is still rising at one of those limits."]}, "run_times": {"this_property": ["r²SCAN+SOC single point with band energies, 2 runs (16 atoms, 45 k-points): 41 s (bands at 54 k-points) and 85 s (bands at 108 k-points) on 16 vCPUs (Intel Xeon).", "BoltzTraP2, band interpolation and Boltzmann transport (16 atoms, 12 bands, 122 irreducible k-points): 6 s on 4 vCPUs (AMD EPYC).", "BoltzTraP2, band interpolation and search for valleys (16 atoms, 12 bands, 122 irreducible k-points): 2 s on 4 vCPUs (AMD EPYC).", "Together these used 34 vCPU-minutes."]}}